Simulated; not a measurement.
{"fragment": "SiCl4", "formula": "SiCl4", "covered_by": "O*, 8 in the cell, or 7.6 a nm²", "face": "δ-Ni₂Si(100)", "about": "Part of a network of reactions for the thermal atomic layer deposition of Ni2Si on itself. The slab was cut from the crystal at rev-vdW-DF2's lattice (a = 5.016, b = 3.715, c = 7.040 Å), and is 6.9 Å thick, with its lowest 44% of atoms held and Ni outermost. In rev-vdW-DF2 it had the lowest surface energy, by only 1 to 3%, of 57 endings of 9 low-index faces that aren't polar, each in its smallest cell, at chemical potentials midway between those of the film's equilibria with its two neighbouring solids. In rev-vdW-DF2's tests of this slab with Cl, CO and an adatom, a finer k-mesh than the energies' moved an energy of adsorption by up to 0.007 eV (0.5%), a wider cell (where the site was the same) by 0.009 eV (0.7%), and more held layers by 0.07 eV (5.0%), where the percentages are of those energies' mean size. The film is taken to be this form of the crystal, though it may grow in another, or be amorphous.", "method": "Plane-wave PAW DFT in our DFT code. rev-vdW-DF2 made the structures and vibrations, from starts that learned potentials proposed, and r²SCAN+rVV10, optB88-vdW and RPBE are single points on those structures. optB88-vdW is close kin to rev-vdW-DF2, so their agreement shows little. RPBE has no dispersion, so it binds large fragments too weakly, to the slab and to each other. A star marks what is adsorbed. Energies are electronic, with no zero-point energy unless they say so. PET-MAD ran with D3 dispersion. The slab is Ni48Si24, with its lowest 32 atoms held, in a cell of 1.05 nm² by 25 Å, with a dipole correction. Its k-mesh is 2×2 shifted for structures and 3×3 for energies, which are extrapolated from a Gaussian smearing of 0.2 eV. Each energy had a search for lower electronic states. rev-vdW-DF2's also tested for a magnet, and the other methods have spin only where it found one. In a bond or a structure the slab's atoms are marked (s) and the layer's (l), and z is from the slab's highest atom under the layer alone. Atoms count as bonded within 1.22 times the sum of their covalent radii plus 0.1 Å, and hollows of different stacking aren't told apart. Wavenumbers are with the slab held still, so by the reduced mass the stretch of a bond to one of its atoms is too low, by up to about half where that atom is much the lighter. The layer is held still too, so the stretch of a heavy atom's bond to one of its light atoms can be several times too low. The layer's copies are spectators, and whatever the equation names is added to them. Every structure has that same count, which stay whole on the slab but are arranged anew, and its energy is taken against the layer alone, as its own search arranged it, which needn't be the lowest way. What is added can squeeze the spectators into the rest of a small cell, which can cost more than on a wide face at this coverage. Only a metal atom that is added, bare or in a complex, may bond to spectators, and not if one of its ligands is their like. Any other bond to one counts as another species, and so as another step. Whether such a layer would form, or last at a process's temperature, isn't tested here.", "the_layer_alone_in_rev-vdW-DF2": {"copies_by_their_bonds": {"O to 2 Ni and 1 Si": 5, "O to 1 Ni and 1 Si": 2, "O to 2 Si": 1}, "it_rebuilds_the_face": "It moves atoms of the slab by up to about 1.4 Å."}, "known_errors": ["Against 9 binding energies of H, O and small molecules on Ru, Rh and Ir, derived from measurements, the mean absolute error was 0.33 eV (29% of the mean size) in rev-vdW-DF2, 0.49 (43%) in r²SCAN+rVV10, 0.33 (29%) in optB88-vdW and 0.29 (25%) in RPBE. In rev-vdW-DF2, all of them were too strong. RPBE's error is mostly that of NH₃ and two alkanes, which it binds too weakly or not at all. In rev-vdW-DF2, 7 differences between them of over 0.2 eV (0.61 on average) were 25% off, and 100% had the right sign. So rev-vdW-DF2 missed our pass mark (0.2 eV and 25%, with differences under 50% off and 85% right in sign). Trends between faces are barely tested. No measured case had a halogen, a precursor or a large ligand, or was on Mo or a compound.", "That check is of clean faces. Among spectators only two values were checked, water's binding among O on Ru and CO's barrier to burning among O on Rh (with 0.44 of a layer, against the measured 0.5), and the mean absolute error was 0.18 eV (20% of the mean size) in rev-vdW-DF2, 0.33 (37%) in r²SCAN+rVV10, 0.18 (21%) in optB88-vdW and 0.27 (30%) in RPBE. These are too few for a pass.", "A lower arrangement may exist. A fragment that is no step's reactant has seldom had such a start.", "Of 161 random states and tops on covered faces, a search twice as long from another seed found one lower by over 0.1 eV for 29 (18%), by 1.12 eV at most, and only a higher one for 25. It found one for 1 of the 2 that had none.", "In 14 random cases with no spin in the narrower cells, VASP's r²SCAN+rVV10 gave the saddles' heights over their two ends within 0.008 eV of this program's on average (1.0% of their mean size), and 0.04 eV at worst."], "search": "The learned potential PET-MAD relaxed 112 starts, and then 96 changes to the lowest. The starts brought the free molecule down onto the layer or into a hole in it, or took its poses from the clean face, so a lower form may lie behind a barrier. Another learned potential relaxed the lowest again. DFT relaxed 2 of the proposed structures.", "reaction": "SiCl4(g) → SiCl4*", "its_energy_eV": {"covered": {"rev-vdW-DF2": -0.71, "r²SCAN+rVV10": -0.97, "optB88-vdW": -0.79, "RPBE": 0.61, "range": "1.58 eV, 205% of their mean size (0.26 eV without RPBE)", "signs": "differ, but only by RPBE's"}, "clean": {"rev-vdW-DF2": -0.95, "r²SCAN+rVV10": -1.14, "optB88-vdW": -0.99, "RPBE": 0.09}}, "rise_from_the_clean_face_eV": {"rev-vdW-DF2": 0.24, "r²SCAN+rVV10": 0.17, "optB88-vdW": 0.19, "RPBE": 0.53, "range": "0.36 eV, 127% of their mean size (0.07 eV without RPBE)", "signs": "agree"}, "in_rev-vdW-DF2": {"bonded": "Cl to 1 Ni (×2)", "bonded_on_the_clean_face": "Cl to 1 Ni (×2)", "bonds_to_the_slab_Å": {"Cl3–Ni(s)": [2.4], "Cl5–Ni(s)": [2.45]}, "own_bonds_Å": {"Cl1–Si2": 2.03, "Si2–Cl3": 2.08, "Si2–Cl4": 2.01, "Si2–Cl5": 2.06}, "bader_charge_e": 0.12, "bader_charges_e": {"Cl1": -0.7, "Si2": 2.84, "Cl3": -0.66, "Cl4": -0.69, "Cl5": -0.67}, "work_function_eV": {"the_layer_alone": 6.04, "with_it": 5.08}, "wavenumbers_cm-1": "33 37 61 66 88 89 154 162 200 211 215 382 523 573 615", "to_the_nearest_spectators_Å": ["Cl5–O(l) 3.04", "Cl5–O(l) 3.06", "Cl3–O(l) 3.13"], "structure_Å": "Cl1 0.00 0.00 4.76; Si2 0.19 0.24 2.76; Cl3 0.12 -1.66 1.91; Cl4 1.90 1.18 2.27; Cl5 -1.45 1.29 2.08; Ni(s) 0.82 -1.55 -0.38; Ni(s) -1.68 0.84 -0.32; O(l) 0.13 3.42 0.60; O(l) -2.53 -0.82 0.15; O(l) 2.67 -1.36 0.12"}, "doubts": ["Some of these results are doubtful; see the notes after them."], "notes_on_the_results": {"doubts": ["SiCl4*, with the layer, moves an atom of the slab by about 1.93 Å, so it doesn't simply lie on the face as that was cut."]}, "run_times": ["a search for a fragment's layers with the learned potential PET-MAD (92 atoms): 3,345 s on 16 vCPUs (AMD EPYC).", "anneals by molecular dynamics, and relaxations with a learned potential, and not DFT (80 atoms): 107 s on one shared H100.", "relaxations with a learned potential, and not DFT, 2 runs (80 to 85 atoms): 1 s each on one shared H100.", "rev-vdW-DF2 relaxation of a slab in our DFT code, 7 runs (80 to 85 atoms): 50 to 142 s each on 16 vCPUs (AMD EPYC, Intel Xeon).", "rev-vdW-DF2 single point on a slab in our DFT code, with a search for lower electronic states, 6 runs (80 to 85 atoms): 19 to 374 s each on 16 vCPUs (AMD EPYC, Intel Xeon).", "a search for a fragment's poses with the learned potential PET-MAD (77 atoms): 363 s on 16 vCPUs (AMD EPYC).", "a search for a fragment's poses among spectators with the learned potential PET-MAD (85 atoms): 530 s on 16 vCPUs (Intel Xeon).", "r²SCAN+rVV10 single point on a slab in our DFT code, with a search for lower electronic states, 3 runs (80 to 85 atoms): 452 to 561 s each on 16 vCPUs (Intel Xeon).", "optB88-vdW single point on a slab in our DFT code, with a search for lower electronic states, 3 runs (80 to 85 atoms): 48 to 177 s each on 16 vCPUs (AMD EPYC, Intel Xeon).", "RPBE single point on a slab in our DFT code, with a search for lower electronic states, 3 runs (80 to 85 atoms): 50 to 202 s each on 16 vCPUs (AMD EPYC, Intel Xeon).", "rev-vdW-DF2 force constants of an adsorbate by finite differences in our DFT code (85 atoms): 408 s on 16 vCPUs (AMD EPYC)."]}